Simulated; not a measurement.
{"formula": "TiMn2Pt9", "space_group": "P4/mmm", "property": "orbital make-up of the electronic states", "method": {"name": "r²SCAN, with Löwdin's projections of the states", "program": "our DFT code", "known_error": "In our tests on 61 crystals, our DFT code and VASP agreed within 0.05 eV on a centre and 1 point on a share nine times in ten, but another choice of orbitals often changes a share by 10 to 60% of itself, and typically moves a centre by 0.1 eV, or by 0.3 for an early metal's d and 0.7 for a metal's p."}, "notes": ["Our DFT code projects the states on free atoms' orbitals, made orthogonal by Löwdin's method, and our own script averages over energy, so counts and shares are approximate.", "A shell's centre is the mean energy of the middle 80% of its filled states, over all its element's atoms, and its marks are the means around their 10% and 90% points. Its count includes its share of the bonds, so a formally empty shell has one too.", "Energies are from the Fermi level, and states are counted down to −12 eV, or −17 for Ti 3d. A shell may have gaps between its marks, so its centre is a mean and needn't be a level. Weight in a distant band can pull a mark far out, and the centre too.", "Densities of states are of both spins, and are converged to about 5%, except beside narrow peaks and in dips. Those at the Fermi level are averaged over about 0.1 eV, so beside a steep edge they take in its tail.", "The rest of the states lies in shells that aren't named, such as most elements' outer s, or in no orbital, as between the atoms. Most metals' empty p shells aren't projected on, so their neighbours' counts and shares take in part of that weight.", "These states are calculated without spin–orbit coupling, which would split Pt 5d.", "The remaining notes are on the crystal's structure and ground state.", "r²SCAN can give a metal moments that are too large, or that the real one lacks, and can choose the wrong order."], "values": {"filled_shells": {"Ti 3d": {"electrons_per_atom": 2.8, "centre_eV": -3.08, "lower_mark_eV": -6.2, "upper_mark_eV": -0.6}, "Mn 3d": {"electrons_per_atom": 5.5, "centre_eV": -2.91, "lower_mark_eV": -5.2, "upper_mark_eV": -1.0}, "Pt 5d": {"electrons_per_atom": 9.0, "centre_eV": -3.6, "lower_mark_eV": -6.0, "upper_mark_eV": -1.1}}, "states_at_the_fermi_level_per_eV_per_atom": 0.8, "mean_states_per_eV_per_atom_in_ranges_from_the_fermi_level": {"−1.5 to 0 eV": 0.9, "−0.3 to 0 eV": 0.76, "0 to 0.3 eV": 0.66, "0 to 1.5 eV": 0.54}, "shares_at_the_fermi_level_percent": {"Pt 5d": 77, "Ti 3d": 6, "Mn 3d": 5, "the rest": 13}, "states_at_the_fermi_level_per_eV_per_atom_of_its_element": {"Ti 3d": 0.56, "Mn 3d": 0.24, "Pt 5d": 0.81}}, "structure": {"cell": {"a": 3.915, "c": 11.737}, "sites": [["Ti", "1a", 0, 0, 0], ["Mn", "2g", 0, 0, 0.3358], ["Pt", "1c", 0.5, 0.5, 0], ["Pt", "2e", 0, 0.5, 0.5], ["Pt", "2h", 0.5, 0.5, 0.3321], ["Pt", "4i", 0, 0.5, 0.164]], "relaxed_in": "r²SCAN", "starting_structure": "a calculated one from the Alexandria database"}, "ground_state": {"method": "r²SCAN", "program": "our DFT code", "energy_above_hull_meV_per_atom": 5, "magnetic_order": "ferromagnetic"}, "notes_on_the_results": {"notes": ["Within 1.5 eV of the Fermi level the density of states, per eV and atom and averaged over about 0.1 eV, is highest (1.32) at −0.95 eV. Within 1.5 eV of the Fermi level it is lowest (0.16) at +0.65 eV."]}, "run_times": {"this_property": ["Our DFT code, r²SCAN single point with density of states (12 atoms, 243 k-points, 1,734-point k-mesh for the density of states, spin-polarised): 47 s on 16 vCPUs (AMD EPYC)."]}}